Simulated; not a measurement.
{"formula": "BaZrSe3", "space_group": "P6_3/mmc", "property": "vacancy", "of": {"defect": "Zr vacancy", "charge": 0}, "method": {"name": "r²SCAN+rVV10 supercell, relaxed in a fixed cell", "program": "dft", "known_error": "In 25 pure metals the vacancy's energy was 0.3 eV from the measured one on average and up to 1.1 eV off; no alloy or metallic compound was checked, and of magnetic compounds only two oxides, whose O vacancies were 0.3 and 0.9 eV too high."}, "notes": ["It is in a supercell of 60 atoms that repeats every 12.4 Å.", "In the compound the chemical potential of Zr is at most its element's, and wherever it is lower, the vacancy costs less by as much.", "The remaining notes are on the crystal's structure and ground state.", "A real form can lie above another if it is made at high pressure or temperature. DFT can also misrank two forms, as r²SCAN puts rutile above anatase, and hcp Co above bcc."], "caution": "Some of these results are doubtful; see the notes after them.", "values": {"formation_energy_with_its_atom_put_in_its_element_eV": 6.73, "the_same_with_no_atom_moved_eV": 7.61, "element_as": "ω-Zr (space group P6/mmm, lower in r²SCAN+rVV10 than its usual form)", "change_of_net_moment_muB": 0.0}, "structure": {"cell": {"a": 7.161, "c": 6.389}, "sites": [["Ba", "2c", "1/3", "2/3", 0.25], ["Zr", "2a", 0, 0, 0], ["Se", "6h", 0.8268, 0.6536, 0.25]], "relaxed_in": "r²SCAN+rVV10", "starting_structure": "a calculated one from the Materials Project"}, "ground_state": {"method": "r²SCAN+rVV10", "program": "dft", "energy_above_hull_meV_per_atom": 76, "magnetic_order": "none"}, "notes_on_the_results": {"notes": ["Another defect let the crystal relax to a form that is 21 meV per atom lower, so the crystal is unstable at 0 K, and these numbers are for the undistorted form.", "Relaxing moves the nearest atoms: 6 Se by 0.06 Å outwards; 2 Zr by 0.28 Å inwards.", "A learned potential (PET-OMat) finds the crystal itself ready to distort, which may be its own error, so DFT started from the undistorted crystal. Other minima weren't looked for, and one may be lower.", "The remaining notes are on the crystal's structure and ground state.", "The crystal lies 76 meV per atom above another structure of this formula, one from the Materials Project in space group Pnma.", "The ground state's bands, in r²SCAN+rVV10, touch or overlap only slightly, and that functional can close a real gap."]}, "run_times": {"this_property": ["The learned potential PET-OMat, relaxations of a supercell with a vacancy (59 atoms, 1 defect position): 97 s on 16 vCPUs (AMD EPYC).", "r²SCAN+rVV10 relaxation in a fixed cell, 2 runs (3×3×3 k-mesh): 51 s (59 atoms, 6 steps) and 61 s (60 atoms, 7 steps) on 16 vCPUs (AMD EPYC).", "r²SCAN+rVV10 single point, 5 runs: from 9 s (10 atoms, 750 k-points) to 86 s (59 atoms, 5×5×5 k-mesh) on 16 vCPUs (AMD EPYC), summing to 4.5 min.", "r²SCAN+rVV10 single point (10 atoms, 162 k-points): 12 s on 4 vCPUs (AMD EPYC).", "Together these used 2.2 vCPU-hours.", "Its runs, timed or not, include those on the perfect crystal, but not any shared ones behind its element's energy."]}}